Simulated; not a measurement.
{"formula": "Y5Si4", "space_group": "P2_1/c", "property": "Bader charges", "method": {"name": "r²SCAN, with Bader's analysis of the density", "program": "our DFT code", "known_error": "In our tests on over 100 crystals, our DFT code's and VASP's mean charges of an element differed by 0.01 e in the median, and by about 0.3 e at most, in perchlorates, where our DFT code's match a calculation with all the electrons."}, "notes": ["Sites are numbered by element in the order of the structure's list, and are given only where an element's atoms differ by 0.05 e or more.", "A Bader charge is not an oxidation state: in a salt it's usually smaller, and in an alloy it also counts how the atoms share the space.", "Our own script averages the atoms' charges, and gives any maximum of the density on a bond between two like atoms of a non-metal or metalloid to those atoms.", "Electrons between the atoms, as in an electride, count as an atom's unless the density has a maximum there.", "The remaining notes are on the crystal's structure and ground state.", "A crystal with this formula and space group has been made, but this one began from another, predicted structure, and needn't have the same arrangement of atoms."], "caution": "The crystal's structure or ground state is in some doubt; see the notes after the results.", "structure": {"cell": {"a": 7.628, "b": 7.688, "c": 7.472, "beta": 105.73}, "sites": [["Y", "2a", 0, 0, 0], ["Y", "4e", 0.2583, 0.181, 0.7451], ["Y", "4e", 0.2974, 0.6819, 0.9083], ["Si", "4e", 0.0094, 0.6199, 0.1225], ["Si", "4e", 0.4169, 0.026, 0.1166]], "relaxed_in": "r²SCAN", "starting_structure": "a calculated one from the Open Quantum Materials Database"}, "values": {"mean_charges_e": {"Y": 1.53, "Si": -1.92}, "charges_of_unlike_sites_e": {"Y1": 1.49, "Y2": 1.53, "Y3": 1.56, "Si1": -1.95, "Si2": -1.89}, "mean_basin_volumes_Å3": {"Y": 17.2, "Si": 31.2}}, "ground_state": {"method": "r²SCAN", "program": "our DFT code", "energy_above_hull_meV_per_atom": 18, "magnetic_order": "ferromagnetic", "kind_of_order_is_decided_in_this_method": false}, "notes_on_the_results": {"notes": ["The remaining notes are on the crystal's structure and ground state.", "Another structure of this formula, one from the Materials Project in space group P2_1/c too but with its atoms arranged differently, lies 6 meV per atom below the crystal.", "The magnetic order is undecided, since a rougher run with opposed spins, which are slight within the atomic spheres, ended near or below parallel spins and wasn't followed up. DFT often gives a metal weak moments that the real one lacks, so this one's may not be real."]}, "run_times": {"this_property": ["Our DFT code, r²SCAN single point with Bader charges (18 atoms, 240 k-points, spin-polarised): 85 s on 16 vCPUs (AMD EPYC)."]}}